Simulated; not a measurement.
{"formula": "ZrC", "space_group": "Fm-3m", "property": "sound and Debye temperature", "units": {"Debye temperature": "K", "longitudinal speed of sound": "km/s", "transverse speed of sound": "km/s"}, "notes": ["The starting structure is a measured one from the Crystallography Open Database, with 2 atoms in the primitive cell.", "A method without structure_from relaxed the crystal itself. Its time sums all of its runs on this crystal, with any search of magnetic orders. A method with structure_from starts from that ground state, whose runs its time leaves out, and so does one with relaxed_again_from, which then relaxes the crystal by its own method. Runs on elements and free atoms, which many crystals share, are mostly left out too. Machines differ, so like runs' times can differ severalfold. K-points are counted before symmetry."], "notes_on_several_methods": [{"methods": ["B3LYP, from the polycrystal's moduli", "PBE0, from the polycrystal's moduli", "r²SCAN0, from the polycrystal's moduli", "r²SCANh, from the polycrystal's moduli"], "note": "With unscreened exchange a metal's shear constants may be further off."}], "caution": "Some of these results are doubtful; see the notes after them.", "calculated": {"the local density approximation": [{"method": "LDA, from the elastic constants", "program": "our DFT code", "structure_from": "LDA", "calculation": "Christoffel's equation for sound", "values": {"longitudinal speed of sound": 8.39, "transverse speed of sound": 5.07, "Debye temperature": 718}, "vCPU_hours": 0.022, "longest_run": "Our DFT code, LDA relaxation in a fixed cell for the elastic constants (2 atoms, 25×25×25 k-mesh, 1 step): 3 s on 16 vCPUs (Intel Xeon)"}], "GGAs": [{"method": "BLYP, from the elastic constants", "program": "our DFT code", "structure_from": "BLYP", "calculation": "Christoffel's equation for sound", "values": {"longitudinal speed of sound": 8.03, "transverse speed of sound": 4.89, "Debye temperature": 675}, "vCPU_hours": 0.027, "longest_run": "Our DFT code, BLYP relaxation in a fixed cell for the elastic constants (2 atoms, 24×24×24 k-mesh, 1 step): 3 s on 16 vCPUs (Intel Xeon)"}, {"method": "PBE, from the elastic constants", "program": "our DFT code", "structure_from": "PBE", "calculation": "Christoffel's equation for sound", "values": {"longitudinal speed of sound": 8.18, "transverse speed of sound": 4.97, "Debye temperature": 694}, "vCPU_hours": 0.044, "longest_run": "Our DFT code, PBE relaxation in a fixed cell for the elastic constants (2 atoms, 25×25×25 k-mesh, 1 step): 7 s on 16 vCPUs (Intel Xeon)"}, {"method": "PBEsol, from the elastic constants", "program": "our DFT code", "structure_from": "PBEsol", "calculation": "Christoffel's equation for sound", "values": {"longitudinal speed of sound": 8.3, "transverse speed of sound": 5.03, "Debye temperature": 708}, "vCPU_hours": 0.027, "longest_run": "Our DFT code, PBEsol relaxation in a fixed cell for the elastic constants (2 atoms, 25×25×25 k-mesh, 1 step): 3 s on 16 vCPUs (Intel Xeon)"}, {"method": "revPBE, from the elastic constants", "program": "our DFT code", "structure_from": "revPBE", "calculation": "Christoffel's equation for sound", "values": {"longitudinal speed of sound": 8.11, "transverse speed of sound": 4.94, "Debye temperature": 687}, "vCPU_hours": 0.027, "longest_run": "Our DFT code, revPBE relaxation in a fixed cell for the elastic constants (2 atoms, 24×24×24 k-mesh, 1 step): 3 s on 16 vCPUs (Intel Xeon)"}, {"method": "RPBE, from the elastic constants", "program": "our DFT code", "structure_from": "RPBE", "calculation": "Christoffel's equation for sound", "values": {"longitudinal speed of sound": 8.08, "transverse speed of sound": 4.93, "Debye temperature": 685}, "vCPU_hours": 0.031, "longest_run": "Our DFT code, RPBE relaxation in a fixed cell for the elastic constants (2 atoms, 24×24×24 k-mesh, 1 step): 4 s on 16 vCPUs (Intel Xeon)"}], "GGAs with dispersion forces": [{"method": "BEEF-vdW, from the elastic constants", "program": "VASP 6.6.1", "structure_from": "BEEF-vdW", "calculation": "Christoffel's equation for sound", "values": {"longitudinal speed of sound": 8.18, "transverse speed of sound": 4.98, "Debye temperature": 694}}, {"method": "optB86b-vdW, from the elastic constants", "program": "VASP 6.6.1", "structure_from": "optB86b-vdW", "calculation": "Christoffel's equation for sound", "values": {"longitudinal speed of sound": 8.27, "transverse speed of sound": 5.02, "Debye temperature": 703}}, {"method": "optB88-vdW, from the elastic constants", "program": "VASP 6.6.1", "structure_from": "optB88-vdW", "calculation": "Christoffel's equation for sound", "values": {"longitudinal speed of sound": 8.22, "transverse speed of sound": 5.0, "Debye temperature": 698}}, {"method": "PBE+D3, from the elastic constants", "program": "our DFT code", "structure_from": "PBE+D3", "calculation": "Christoffel's equation for sound", "values": {"longitudinal speed of sound": 8.29, "transverse speed of sound": 5.05, "Debye temperature": 709}, "vCPU_hours": 0.049, "longest_run": "Our DFT code, PBE+D3 relaxation in a fixed cell for the elastic constants (2 atoms, 25×25×25 k-mesh, 1 step): 7 s on 16 vCPUs (AMD EPYC)"}, {"method": "rev-vdW-DF2, from the elastic constants", "program": "VASP 6.6.1", "structure_from": "rev-vdW-DF2", "calculation": "Christoffel's equation for sound", "values": {"longitudinal speed of sound": 8.26, "transverse speed of sound": 5.02, "Debye temperature": 703}}, {"method": "revPBE+D3, from the elastic constants", "program": "our DFT code", "structure_from": "revPBE+D3", "calculation": "Christoffel's equation for sound", "values": {"longitudinal speed of sound": 8.31, "transverse speed of sound": 5.08, "Debye temperature": 716}, "vCPU_hours": 0.089, "longest_run": "Our DFT code, revPBE+D3 relaxation in a fixed cell for the elastic constants (2 atoms, 25×25×25 k-mesh, 1 step): 16 s on 16 vCPUs (Intel Xeon)"}, {"method": "rVV10, from the elastic constants", "program": "VASP 6.6.1", "structure_from": "rVV10", "calculation": "Christoffel's equation for sound", "values": {"longitudinal speed of sound": 8.13, "transverse speed of sound": 4.94, "Debye temperature": 686}}, {"method": "vdW-DF-cx, from the elastic constants", "program": "VASP 6.6.1", "structure_from": "vdW-DF-cx", "calculation": "Christoffel's equation for sound", "values": {"longitudinal speed of sound": 8.3, "transverse speed of sound": 5.04, "Debye temperature": 707}}, {"method": "vdW-DF2, from the elastic constants", "program": "VASP 6.6.1", "structure_from": "vdW-DF2", "calculation": "Christoffel's equation for sound", "values": {"longitudinal speed of sound": 7.97, "transverse speed of sound": 4.86, "Debye temperature": 667}}, {"method": "vdW-DF3-opt2, from the elastic constants", "program": "VASP 6.6.1", "structure_from": "vdW-DF3-opt2", "calculation": "Christoffel's equation for sound", "values": {"longitudinal speed of sound": 8.28, "transverse speed of sound": 5.03, "Debye temperature": 705}}], "meta-GGAs": [{"method": "LAK, from the elastic constants", "program": "VASP 6.6.1", "structure_from": "LAK", "calculation": "Christoffel's equation for sound", "values": {"longitudinal speed of sound": 8.38, "transverse speed of sound": 5.15, "Debye temperature": 713}}, {"method": "MS2, from the elastic constants", "program": "VASP 6.6.1", "structure_from": "MS2", "calculation": "Christoffel's equation for sound", "values": {"longitudinal speed of sound": 8.39, "transverse speed of sound": 5.13, "Debye temperature": 718}}, {"method": "OFR2, from the elastic constants", "program": "VASP 6.6.1", "structure_from": "OFR2", "calculation": "Christoffel's equation for sound", "values": {"longitudinal speed of sound": 8.35, "transverse speed of sound": 5.11, "Debye temperature": 714}}, {"method": "revTPSS, from the elastic constants", "program": "VASP 6.6.1", "structure_from": "revTPSS", "calculation": "Christoffel's equation for sound", "values": {"longitudinal speed of sound": 8.29, "transverse speed of sound": 5.06, "Debye temperature": 707}}, {"method": "r²SCAN+D3, from the elastic constants", "program": "our DFT code", "structure_from": "r²SCAN+D3", "calculation": "Christoffel's equation for sound", "values": {"longitudinal speed of sound": 8.42, "transverse speed of sound": 5.15, "Debye temperature": 721}, "vCPU_hours": 0.21, "longest_run": "Our DFT code, r²SCAN+D3 relaxation in a fixed cell for the elastic constants (2 atoms, 25×25×25 k-mesh, 1 step): 25 s on 16 vCPUs (Intel Xeon)"}, {"method": "r²SCAN+D4, from the elastic constants", "program": "our DFT code", "structure_from": "r²SCAN+D4", "calculation": "Christoffel's equation for sound", "values": {"longitudinal speed of sound": 8.4, "transverse speed of sound": 5.14, "Debye temperature": 718}, "vCPU_hours": 0.079, "longest_run": "Our DFT code, r²SCAN+D4 relaxation in a fixed cell for the elastic constants (2 atoms, 25×25×25 k-mesh, 1 step): 10 s on 16 vCPUs (Intel Xeon)"}, {"method": "r²SCAN+rVV10, from the elastic constants", "program": "our DFT code", "structure_from": "r²SCAN+rVV10", "calculation": "Christoffel's equation for sound", "values": {"longitudinal speed of sound": 8.41, "transverse speed of sound": 5.14, "Debye temperature": 718}, "vCPU_hours": 0.089, "longest_run": "Our DFT code, r²SCAN+rVV10 relaxation in a fixed cell for the elastic constants (2 atoms, 25×25×25 k-mesh, 1 step): 12 s on 16 vCPUs (Intel Xeon)"}, {"method": "r²SCAN, from the elastic constants", "program": "our DFT code", "structure_from": "r²SCAN", "calculation": "Christoffel's equation for sound", "values": {"longitudinal speed of sound": 8.37, "transverse speed of sound": 5.12, "Debye temperature": 714}, "vCPU_hours": 0.16, "longest_run": "Our DFT code, r²SCAN relaxation in a fixed cell for the elastic constants (2 atoms, 25×25×25 k-mesh, 1 step): 31 s on 16 vCPUs (Intel Xeon)"}, {"method": "r²SCAN, from the elastic constants", "program": "VASP 6.6.1", "structure_from": "r²SCAN", "calculation": "Christoffel's equation for sound", "values": {"longitudinal speed of sound": 8.37, "transverse speed of sound": 5.12, "Debye temperature": 714}}, {"method": "SCAN, from the elastic constants", "program": "VASP 6.6.1", "structure_from": "SCAN", "calculation": "Christoffel's equation for sound", "values": {"longitudinal speed of sound": 8.36, "transverse speed of sound": 5.11, "Debye temperature": 713}}], "hybrid functionals": [{"method": "B3LYP, from the polycrystal's moduli", "program": "our DFT code", "structure_from": "B3LYP", "calculation": "small strains in a hybrid", "notes": ["Our DFT code strained the relaxed crystal in B3LYP. Its stresses are corrected for a coarse k-mesh by runs of r²SCAN."], "caution": "Some of these results are doubtful; see the notes after them.", "values": {"Debye temperature": 715}, "vCPU_hours": 2.0, "longest_run": "Our DFT code, B3LYP single point for the elastic constants (2 atoms, 14×14×14 k-mesh): 2.9 min on 16 vCPUs (Intel Xeon)", "notes_on_the_results": {"notes": ["With 2,744 k-points on the coarse mesh in place of 1,728, the bulk and shear moduli are 224 and 171 GPa, and single strains' stiffnesses move by up to 1%."]}}, {"method": "HSE06+D3, from the polycrystal's moduli", "program": "our DFT code", "structure_from": "HSE06+D3", "calculation": "small strains in HSE06", "notes": ["Our DFT code strained the relaxed crystal in HSE06+D3. Its stresses are corrected for a coarse k-mesh by runs of r²SCAN+rVV10."], "caution": "Some of these results are doubtful; see the notes after them.", "values": {"Debye temperature": 754}, "vCPU_hours": 2.1, "longest_run": "Our DFT code, HSE06+D3 single point for the elastic constants (2 atoms, 14×14×14 k-mesh): 2.5 min on 16 vCPUs (Intel Xeon)", "notes_on_the_results": {"notes": ["With 2,744 k-points on the coarse mesh in place of 1,728, the bulk and shear moduli are 252 and 194 GPa, and single strains' stiffnesses move by up to 1%."]}}, {"method": "HSE06, from the polycrystal's moduli", "program": "our DFT code", "structure_from": "HSE06", "calculation": "small strains in HSE06", "notes": ["Our DFT code strained the relaxed crystal in HSE06. Its stresses are corrected for a coarse k-mesh by runs of r²SCAN."], "caution": "Some of these results are doubtful; see the notes after them.", "values": {"Debye temperature": 733}, "vCPU_hours": 2.3, "longest_run": "Our DFT code, HSE06 single point for the elastic constants (2 atoms, 14×14×14 k-mesh): 2.9 min on 16 vCPUs (Intel Xeon)", "notes_on_the_results": {"notes": ["With 2,744 k-points on the coarse mesh in place of 1,728, the bulk and shear moduli are 238 and 182 GPa, and single strains' stiffnesses move by up to 1%."]}}, {"method": "HSEsol, from the polycrystal's moduli", "program": "our DFT code", "structure_from": "HSEsol", "calculation": "small strains in a hybrid", "notes": ["Our DFT code strained the relaxed crystal in HSEsol. Its stresses are corrected for a coarse k-mesh by runs of r²SCAN."], "caution": "Some of these results are doubtful; see the notes after them.", "values": {"Debye temperature": 742}, "vCPU_hours": 1.6, "longest_run": "Our DFT code, HSEsol single point for the elastic constants (2 atoms, 14×14×14 k-mesh): 1.8 min on 16 vCPUs (Intel Xeon)", "notes_on_the_results": {"notes": ["With 2,744 k-points on the coarse mesh in place of 1,728, the bulk and shear moduli are 247 and 187 GPa, and single strains' stiffnesses move by up to 1%."]}}, {"method": "PBE0, from the polycrystal's moduli", "program": "our DFT code", "structure_from": "PBE0", "calculation": "small strains in a hybrid", "notes": ["Our DFT code strained the relaxed crystal in PBE0. Its stresses are corrected for a coarse k-mesh by runs of r²SCAN."], "caution": "Some of these results are doubtful; see the notes after them.", "values": {"Debye temperature": 738}, "vCPU_hours": 1.3, "longest_run": "Our DFT code, PBE0 single point for the elastic constants (2 atoms, 14×14×14 k-mesh): 95 s on 16 vCPUs (AMD EPYC)", "notes_on_the_results": {"notes": ["With 2,744 k-points on the coarse mesh in place of 1,728, the bulk and shear moduli are 238 and 184 GPa, and single strains' stiffnesses move by up to 1%."]}}, {"method": "r²SCAN0, from the polycrystal's moduli", "program": "our DFT code", "structure_from": "r²SCAN0", "calculation": "small strains in a hybrid", "notes": ["Our DFT code strained the relaxed crystal in r²SCAN0. Its stresses are corrected for a coarse k-mesh by runs of r²SCAN."], "caution": "Some of these results are doubtful; see the notes after them.", "values": {"Debye temperature": 747}, "vCPU_hours": 2.5, "longest_run": "Our DFT code, r²SCAN0 relaxation in a fixed cell for the elastic constants (2 atoms, 12×12×12 k-mesh, 1 step): 2.9 min on 16 vCPUs (Intel Xeon)", "notes_on_the_results": {"notes": ["With 2,744 k-points on the coarse mesh in place of 1,728, the bulk and shear moduli are 242 and 189 GPa, and single strains' stiffnesses move by up to 1%."]}}, {"method": "r²SCANh, from the polycrystal's moduli", "program": "our DFT code", "structure_from": "r²SCANh", "calculation": "small strains in a hybrid", "notes": ["Our DFT code strained the relaxed crystal in r²SCANh. Its stresses are corrected for a coarse k-mesh by runs of r²SCAN."], "caution": "Some of these results are doubtful; see the notes after them.", "values": {"Debye temperature": 727}, "vCPU_hours": 2.6, "longest_run": "Our DFT code, r²SCANh single point for the elastic constants (2 atoms, 14×14×14 k-mesh): 3.1 min on 16 vCPUs (Intel Xeon)", "notes_on_the_results": {"notes": ["With 2,744 k-points on the coarse mesh in place of 1,728, the bulk and shear moduli are 235 and 178 GPa, and single strains' stiffnesses move by up to 1%."]}}]}, "without_a_value": [{"methods": ["Christoffel's equation for sound, on AM05 in VASP"], "why": "Our set-up doesn't run it: It has no ground state to start from. The electrons did not reach self-consistency."}], "notes_on_the_results": {"notes_on_several_methods": [{"methods": ["B3LYP, from the polycrystal's moduli", "HSE06+D3, from the polycrystal's moduli", "HSE06, from the polycrystal's moduli", "HSEsol, from the polycrystal's moduli", "PBE0, from the polycrystal's moduli", "r²SCAN0, from the polycrystal's moduli", "r²SCANh, from the polycrystal's moduli"], "note": "r²SCAN has next to no gap there, so that correction is rough."}]}}